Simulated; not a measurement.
{"formula": "C17H17NO2S", "space_group": "P2_1", "property": "Bader charges", "method": {"name": "r²SCAN+rVV10, with Bader's analysis of the density", "program": "our DFT code", "known_error": "In our tests on over 100 crystals, our DFT code's and VASP's mean charges of an element differed by 0.01 e in the median, and by about 0.3 e at most, in perchlorates, where our DFT code's match a calculation with all the electrons."}, "notes": ["Sites are numbered by element in the order of the structure's list, and are given only where an element's atoms differ by 0.05 e or more.", "A Bader charge is not an oxidation state: in a salt it's usually smaller, and in an alloy it also counts how the atoms share the space.", "Our own script averages the atoms' charges, and gives any maximum of the density on a bond between two like atoms of a non-metal or metalloid to those atoms.", "The remaining notes are on the crystal's structure and ground state.", "In a crystal of molecules, the gap in r²SCAN+rVV10 was typically 35 to 45% narrower than by G₀W₀ in our tests."], "structure": {"cell": {"a": 5.286, "b": 8.626, "c": 14.826, "beta": 94.52}, "sites": [["C", "2a", -0.0111, 0, 0.269], ["C", "2a", 0.0845, 0.6981, 0.4333], ["C", "2a", 0.0808, 0.0867, 0.3432], ["C", "2a", 0.0907, 0.5983, 0.0456], ["C", "2a", 0.099, 0.0147, 0.1873], ["C", "2a", 0.1828, 0.5389, 0.1288], ["C", "2a", 0.2246, 0.7127, 0.0033], ["C", "2a", 0.2576, 0.6897, 0.3566], ["C", "2a", 0.2785, 0.1916, 0.3365], ["C", "2a", 0.297, 0.1186, 0.1798], ["C", "2a", 0.3328, 0.5233, 0.3337], ["C", "2a", 0.3883, 0.2088, 0.2537], ["C", "2a", 0.4108, 0.5934, 0.1715], ["C", "2a", 0.4279, 0.4284, 0.4161], ["C", "2a", 0.458, 0.2094, 0.8708], ["C", "2a", 0.4508, 0.7686, 0.0455], ["C", "2a", 0.4801, 0.0259, 0.7402], ["H", "2a", 0.0023, 0.8136, 0.4374], ["H", "2a", -0.0027, 0.076, 0.4071], ["H", "2a", 0.0315, 0.9455, 0.1293], ["H", "2a", 0.0871, 0.0548, 0.9861], ["H", "2a", 0.0725, 0.1159, 0.5765], ["H", "2a", 0.0775, 0.448, 0.16], ["H", "2a", 0.1706, 0.4228, 0.7241], ["H", "2a", 0.1912, 0.6732, 0.4974], ["H", "2a", 0.1548, 0.7569, 0.9376], ["H", "2a", 0.1534, 0.7331, 0.2946], ["H", "2a", 0.159, 0.4659, 0.3057], ["H", "2a", 0.2807, 0.2521, 0.8382], ["H", "2a", 0.314, 0.0936, 0.7157], ["H", "2a", 0.3848, 0.1311, 0.1165], ["H", "2a", 0.4008, 0.2135, 0.4724], ["H", "2a", 0.4433, 0.3579, 0.9869], ["H", "2a", 0.4453, 0.8646, 0.4149], ["O", "2a", 0.4623, 0.9874, 0.5153], ["O", "2a", 0.4809, 0.7797, 0.3741], ["N", "2a", 0.3674, 0.2758, 0.414], ["S", "2a", 0.347, 0.8308, 0.7559]], "relaxed_in": "r²SCAN+rVV10", "starting_structure": "a measured one from the Crystallography Open Database"}, "values": {"mean_charges_e": {"C": 0.11, "H": 0.11, "O": -1.22, "N": -1.34, "S": 0.03}, "charges_of_unlike_sites_e": {"C1": -0.03, "C2": -0.04, "C3": -0.01, "C4": -0.04, "C5": -0.03, "C6": -0.06, "C7": -0.05, "C8": 0.56, "C9": 0.4, "C10": -0.02, "C11": 0.03, "C12": -0.15, "C13": -0.02, "C14": 1.49, "C15": -0.03, "C16": -0.05, "C17": -0.04, "H1": 0.02, "H2": 0.07, "H3": 0.06, "H4": 0.05, "H5": 0.03, "H6": 0.05, "H7": 0.07, "H8": 0.02, "H9": 0.06, "H10": 0.01, "H11": 0.03, "H12": 0.04, "H13": 0.07, "H14": 0.07, "H15": 0.5, "H16": 0.06, "H17": 0.62, "O1": -1.25, "O2": -1.18}, "mean_basin_volumes_Å3": {"C": 9.7, "H": 5.9, "O": 16.1, "N": 13.4, "S": 24.7}}, "ground_state": {"method": "r²SCAN+rVV10", "program": "our DFT code", "energy_above_hull_meV_per_atom": 163, "magnetic_order": "none"}, "run_times": {"this_property": ["Our DFT code, r²SCAN+rVV10 single point with Bader charges (76 atoms, 60 k-points): 38 s on 16 vCPUs (AMD EPYC)."]}}